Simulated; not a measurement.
{"formula": "SrPdGa", "space_group": "P-6m2", "property": "Bader charges", "method": {"name": "r²SCAN, with Bader's analysis of the density", "program": "our DFT code", "known_error": "In our tests on over 100 crystals, our DFT code's and VASP's mean charges of an element differed by 0.01 e in the median, and by about 0.3 e at most, in perchlorates, where our DFT code's match a calculation with all the electrons."}, "notes": ["A Bader charge is not an oxidation state: in a salt it's usually smaller, and in an alloy it also counts how the atoms share the space.", "Our own script averages the atoms' charges, and gives any maximum of the density on a bond between two like atoms of a non-metal or metalloid to those atoms.", "Electrons between the atoms, as in an electride, count as an atom's unless the density has a maximum there."], "values": {"mean_charges_e": {"Sr": 1.39, "Pd": -1.16, "Ga": -0.22}, "mean_basin_volumes_Å3": {"Sr": 20.1, "Pd": 29.7, "Ga": 24.0}}, "structure": {"cell": {"a": 4.345, "c": 4.515}, "sites": [["Sr", "1a", 0, 0, 0], ["Pd", "1d", "1/3", "2/3", 0.5], ["Ga", "1f", "2/3", "1/3", 0.5]], "relaxed_in": "r²SCAN", "starting_structure": "a calculated one from the Alexandria database"}, "ground_state": {"method": "r²SCAN", "program": "our DFT code", "energy_above_hull_meV_per_atom": 39, "magnetic_order": "none"}, "notes_on_the_results": {"notes": ["The remaining notes are on the crystal's structure and ground state.", "The crystal lies 39 meV per atom above another structure of this formula, one built by analogy with a form of LaNiGa, in space group P2_1/c."]}, "run_times": {"this_property": ["Our DFT code, r²SCAN single point with Bader charges (3 atoms, 15×15×15 k-mesh): 30 s on 4 vCPUs (Intel Xeon)."]}}